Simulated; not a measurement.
{"formula": "LiTlS2", "space_group": "Pna2_1", "property": "electric field gradients and quadrupole couplings", "method": {"name": "r²SCAN", "program": "dft", "known_error": "In our tests on 74 crystals, 83 quadrupole couplings of various elements lay typically 10% from the measured ones, and within 25% four times in five, though small ones can be far off."}, "notes": ["The gradients are for atoms at rest. Vzz is the tensor's principal value of largest size. A coupling is the size of eQVzz/h, for the isotope's tabulated quadrupole moment Q (Stone, IAEA, INDC(NDS)-0833, 2021). A site's number counts its element's sites in the structure's order.", "Spin–orbit coupling is left out, which can move the gradients at and beside Tl. In our tests it moved some heavy elements' by next to nothing, and Bi's in Bi₂Se₃ by over half.", "We haven't compared a gradient at Tl with measurement, so the known error doesn't cover it.", "The remaining notes are on the crystal's structure and ground state.", "The gap in r²SCAN is typically 20 to 30% too narrow, by our tests."], "structure": {"cell": {"a": 7.056, "b": 8.145, "c": 6.635}, "sites": [["Li", "4a", 0.0855, 0.1242, 0], ["Tl", "4a", 0.0834, 0.6249, 0.0015], ["S", "4a", 0.0789, 0.1177, 0.3683], ["S", "4a", 0.0865, 0.6336, 0.3862]], "relaxed_in": "r²SCAN", "starting_structure": "a calculated one from the Alexandria database"}, "values": {"sites": {"Li": {"Vzz_1e21_V_per_m2": 0.009, "asymmetry": 0.68, "Vzz_axis": "at 31° to its shortest bond (to S)", "isotope": "7Li", "quadrupole_coupling_size_MHz": 0.0086, "highest_NQR_line_MHz": 0.0046}, "Tl": {"Vzz_1e21_V_per_m2": 1.49, "asymmetry": 0.39}, "S1": {"Vzz_1e21_V_per_m2": -13.3, "asymmetry": 0.6, "isotope": "33S", "quadrupole_coupling_size_MHz": 22.4, "highest_NQR_line_MHz": 11.9}, "S2": {"Vzz_1e21_V_per_m2": -13.3, "asymmetry": 0.63, "isotope": "33S", "quadrupole_coupling_size_MHz": 22.3, "highest_NQR_line_MHz": 11.8}}}, "ground_state": {"method": "r²SCAN", "program": "dft", "energy_above_hull_meV_per_atom": 0, "magnetic_order": "none"}, "run_times": {"this_property": ["r²SCAN single point with electric field gradients (16 atoms, 96 k-points): 23 s on 4 vCPUs (Intel Xeon)."]}}